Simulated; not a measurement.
{"formula": "Rh3GaB", "space_group": "P6_3/mmc", "property": "plasma frequency and Fermi velocity", "method": {"name": "r²SCAN", "program": "The DFT code and BoltzTraP2 26.3.1", "known_error": "In our tests on 28 metals, its plasma frequencies missed the measured ones by 13% in the median and were mostly too high, most of all in the magnets Fe and FeSn, at 1.7 and 2.6 times the measured."}, "notes": ["BoltzTraP2 interpolated the bands from 2040 irreducible k-points. The sums over the Fermi surface are at 300 K, without spin–orbit coupling. The plasma frequency is Drude's, unscreened. All electrons are taken to have one mean free path λ, which isn't calculated. Correlations that make electrons heavier are left out."], "structure": {"cell": {"a": 5.633, "c": 4.665}, "sites": [["Rh", "6h", 0.8259, 0.6518, 0.25], ["Ga", "2c", "1/3", "2/3", 0.25], ["B", "2a", 0, 0, 0]], "relaxed_in": "r²SCAN", "starting_structure": "a calculated one from the Alexandria database"}, "values": {"plasma_frequency_eV": 4.09, "rms_fermi_velocity_1e5_m_per_s": 3.35, "resistivity_times_mean_free_path_1e-16_ohm_m2": 10.9, "lowest_plasma_frequency_eV": 3.91, "highest_plasma_frequency_eV": 4.43, "resistivity_times_mean_free_path_along_best_axis_1e-16_ohm_m2": 9.51, "resistivity_times_mean_free_path_along_worst_axis_1e-16_ohm_m2": 11.8}, "ground_state": {"method": "r²SCAN", "program": "dft", "energy_above_hull_meV_per_atom": 122, "magnetic_order": "none"}, "notes_on_the_results": {"notes": ["The plasma frequency is 3.91 eV in the ab plane and 4.43 along c, with a root mean square of 4.09. On their own k-mesh, these sums have 0.73 states per eV and atom at the Fermi level.", "The resistivity times λ is 11.8 × 10⁻¹⁶ Ω m² in the ab plane and 9.51 along c, with a harmonic mean of 10.9."]}, "run_times": {"this_property": ["r²SCAN single point with band energies (10 atoms, 441 k-points, bands at 60 k-points): 12 s on 4 vCPUs (AMD EPYC).", "r²SCAN single point with band energies, 9 runs (10 atoms, 441 k-points): from 7 s (bands at 152 k-points) to 17 s (bands at 320 k-points) on 16 vCPUs (AMD EPYC), summing to 2.0 min.", "BoltzTraP2, band interpolation and Boltzmann transport, 5 runs (10 atoms, 8 bands): from 7 s (60 irreducible k-points) to 38 s (2,040 irreducible k-points) on 4 vCPUs (AMD EPYC), summing to 70 s.", "Together these used 38 vCPU-minutes."]}}